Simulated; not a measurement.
{"formula": "Mn4GaSiC2", "space_group": "P-6m2", "property": "relaxed structure and formation energy", "method": {"name": "r²SCAN", "program": "dft", "known_error": "On magnetic metals in our tests, it missed measured formation enthalpies by 0.08 eV per atom and volumes by 2% on average. Its competing phases and elements may have used any of our builds. Put on one zero, their energies agreed within 0.13 meV per atom in nine of ten, but about one magnetic run in fifty ended in another state."}, "notes": ["A learned potential took the relaxation's first steps, and DFT finished it. No distortion of lower symmetry was looked for, except any that an order of spins or orbitals brings, so the crystal may be unstable against one.", "The hull is built from a list of measured and predicted phases of these elements, in the same method. Most of those were relaxed by a learned potential and then loosely by DFT, which in a few left the potential's cell as it was.", "In our tests the cohesive energies of 22 transition metals missed by 0.4 eV per atom on average, and a compound carries its elements' errors in proportion.", "The states at the Fermi level are averaged over about 0.1 eV.", "A label such as Mn1 counts that element's sites, in the structure's order.", "Our list of phases has no other structure of this formula, so none was compared.", "r²SCAN can give a metal moments that are too large, or that the real one lacks, and can choose the wrong order."], "caution": "Some of these results are doubtful; see the notes after them.", "structure": {"cell": {"a": 2.853, "c": 12.311}, "sites": [["Mn", "2g", 0, 0, 0.3455], ["Mn", "2h", "1/3", "2/3", 0.1679], ["Ga", "1a", 0, 0, 0], ["Si", "1d", "1/3", "2/3", 0.5], ["C", "2i", "2/3", "1/3", 0.2541]], "relaxed_in": "r²SCAN", "before_relaxation": {"source": "a calculated one from the Open Quantum Materials Database", "space_group": "P-6m2", "cell": {"a": 2.883, "c": 11.905}, "sites": [["Mn", "2g", 0, 0, 0.3482], ["Mn", "2h", "1/3", "2/3", 0.1706], ["Ga", "1a", 0, 0, 0], ["Si", "1d", "1/3", "2/3", 0.5], ["C", "2i", "2/3", "1/3", 0.2559]]}}, "values": {"formation_energy_eV_per_atom": -0.135, "energy_above_hull_meV_per_atom": 82, "cohesive_energy_eV_per_atom": 4.59, "band_gap_eV": 0.0, "states_at_fermi_level_per_eV_per_atom": 0.44, "unenhanced_sommerfeld_coefficient_mJ_per_K2_per_mol_of_atoms": 1.04, "density_g_per_cm3": 6.54, "volume_Å3_per_atom": 10.85, "magnetic_order": "antiferromagnetic", "kind_of_order_is_decided_in_this_method": true, "net_moment_μB_per_formula_unit": 0.0, "dimensions_of_bonding": 3, "is_polar": false, "nearest_neighbours_Å": {"Mn–C": 1.96, "Mn–Si": 2.52, "Mn–Ga": 2.64}, "neighbours": {"Mn1": "3 C at 2.00 Å, 3 Si at 2.52 Å and 9 Mn (3 at 2.74 and 6 at 2.85 Å)", "Mn2": "3 C at 1.96 Å, 3 Ga at 2.64 Å and 9 Mn (3 at 2.74 and 6 at 2.85 Å)", "Ga": "6 Mn at 2.64 Å and 6 Ga at 2.85 Å [anticuboctahedron]", "Si": "6 Mn at 2.52 Å and 6 Si at 2.85 Å [anticuboctahedron]", "C": "6 Mn (3 at 1.96 and 3 at 2.00 Å) [CMn₆ octahedron]"}, "lowest_mixture_of_other_formulas": [{"formula": "Mn2GaC", "space_group": "P6_3/mmc", "share_of_atoms": 0.5, "formation_energy_eV_per_atom": -0.173, "structure_is_by_analogy": true}, {"formula": "Mn5Si3", "space_group": "P6_3/mcm", "share_of_atoms": 0.25, "formation_energy_eV_per_atom": -0.378, "structure_is_from": "the Materials Project"}, {"formula": "Mn3SiC", "space_group": "Cmcm", "share_of_atoms": 0.156, "formation_energy_eV_per_atom": -0.234, "structure_is_from": "Alexandria"}, {"formula": "C", "share_of_atoms": 0.094}], "energy_above_that_mixture_meV_per_atom": 82}, "notes_on_the_results": {"notes": ["Through its 3 C, each Mn shares edges with 3 Mn, and corners with 9 Mn (Mn–C–Mn 91 to 178°). That count leaves out Ga and Si.", "The formation energy is relative to antiferromagnetic δ-Mn (lower in r²SCAN than its usual form), α-Ga, diamond Si and graphite.", "Against the structure on which the magnetic orders were first compared, the lowest one's relaxation strains the crystal by up to 1.8%."]}, "run_times": {"relaxation_and_ground_state": ["The learned potential PET-OMat, first guess at the structure, which DFT may not use (8 atoms): 12 s on 4 vCPUs (AMD EPYC).", "r²SCAN single point, 19 runs: from 6 s (8 atoms, 432 k-points, light settings) to 26 s (8 atoms, 1,156 k-points, spin-polarised) on 4 vCPUs (AMD EPYC), summing to 4.5 min.", "r²SCAN single point, 12 runs (spin-polarised): from 6 s (16 atoms, 216 k-points, light settings) to 14 s (16 atoms, 578 k-points) on 16 vCPUs, summing to 2.2 min.", "r²SCAN relaxation, 7 runs (spin-polarised): from 10 s (8 atoms, 507 k-points, 6 steps) to 25 s (16 atoms, 252 k-points, 6 steps) on 16 vCPUs (AMD EPYC), summing to 2.0 min.", "r²SCAN single point with band energies (8 atoms, 1,156 k-points, bands at 338 k-points, spin-polarised): 19 s on 16 vCPUs (AMD EPYC).", "Together these used 92 vCPU-minutes."]}}